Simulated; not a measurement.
{"material": "amorphous Al₀.₅Sn₀.₅O₁.₀₇N₀.₄₆ on Si", "family": "amorphous insulators on silicon, germanium and other cubic channels", "design": {"channel": "Si", "host": "Al", "guest": "Sn", "share": 0.5, "nitrogen": 0.3}, "what": "one cell of amorphous Al₀.₅Sn₀.₅O₁.₀₇N₀.₄₆", "formula": "Al24Sn24N22O51", "method": "Quenched from the melt with the learned potential PET-MAD, which also gave the vibrations, and relaxed with its cell in r²SCAN (our DFT code). The gap with vibrations is from one snapshot, so its difference from the gap at rest is noisy. A gap is at Γ. It passes over one filled level for every 20 anions, and up to as many empty ones that are spread over fewer than ten atoms. The optical permittivity is from r²SCAN in VASP.", "check_against_measurements": {"summary": "This method failed its check, against internal photoemission from one group on 12 channels and photoemission from seven groups on silicon. Between channels, a change in the insulator's conduction edge over the channel's valence edge was 0.68 eV off (root mean square), where 0.5 was allowed and predicting no change gives 0.70. A change of insulator was 0.69 eV off for electrons, against 0.64, and 0.87 for holes, against 0.92. Without silica, both were about twice as far off as predicting no change. Against internal photoemission, the conduction edges of insulators other than silica lay 0.5 eV too low on silicon, on average, and 0.5 eV too high on germanium. Barriers for holes were 0.7 eV too high on average, and Al₂O₃'s and HfO₂'s on silicon 0.9 to 2.3 eV too high. Nine of the alloy channels weren't compared, SiGe among them. The channel's gap, which the barrier for electrons subtracts, is unchecked, as are the density, the permittivity and the bonds.", "properties": {}}, "caveats": ["By our own rule, a cell is partly crystallised if its cations' strongest Bragg peak is over half a perfect crystal's. Glassy ones have 0.15 to 0.4 of it, and some lie between.", "The hybrid's gaps of these glasses can miss those of real films by about 2 eV either way. Silica's is 9.9 eV against a measured 8.9 (Afanas'ev and Stesmans, 2000)."], "quench_ps": 15.0, "partly_crystallised": false, "density_g_cm3": 4.989, "optical_permittivity_zz": 19.333, "gap_ev": {"r2scan": 1.926, "hse06": 2.67, "dielectric_dependent_pbe0": 1.996, "dielectric_dependent_pbe0_with_vibrations": 1.849}, "cations": {"Al": {"anions_around": 4.458, "median_bond_angstrom": 1.847}, "Sn": {"anions_around": 5.25, "median_bond_angstrom": 2.104}}, "largest_force_left_ev_angstrom": 0.032, "structure_from_learned_potential": {"lattice_angstrom": [[11.513, 0.0, 0.0], [0.0, 11.513, 0.0], [0.0, 0.0, 11.513]], "sites_fractional": [["N", 0.0965, 0.6843, 0.3914], ["O", 0.4112, 0.1522, 0.1876], ["N", 0.3534, 0.6788, 0.5387], ["O", 0.2376, 0.056, 0.0885], ["N", 0.1423, 0.0739, 0.7826], ["O", 0.5892, 0.8531, 0.8887], ["O", 0.7635, 0.1659, 0.4391], ["Sn", 0.9626, 0.9421, 0.1821], ["Sn", 0.7699, 0.5803, 0.8457], ["O", 0.0014, 0.8556, 0.7765], ["O", 0.9942, 0.6173, 0.1061], ["N", 0.1236, 0.1872, 0.5663], ["O", 0.3776, 0.8804, 0.0819], ["N", 0.1618, 0.921, 0.535], ["Al", 0.899, 0.1729, 0.0821], ["N", 0.4918, 0.5154, 0.3581], ["Sn", 0.2042, 0.5786, 0.5029], ["Al", 0.6177, 0.9046, 0.7433], ["Sn", 0.0281, 0.8455, 0.4504], ["Sn", 0.5476, 0.4689, 0.2013], ["O", 0.1349, 0.466, 0.9834], ["Sn", 0.2774, 0.3556, 0.9895], ["Sn", 0.8735, 0.4821, 0.1148], ["Al", 0.4008, 0.0445, 0.0568], ["Sn", 0.7471, 0.1486, 0.8286], ["Sn", 0.9276, 0.4722, 0.639], ["Al", 0.6956, 0.0459, 0.125], ["O", 0.2655, 0.848, 0.7423], ["O", 0.7011, 0.8942, 0.4616], ["Al", 0.0804, 0.3761, 0.2175], ["Al", 0.6317, 0.3799, 0.7404], ["Al", 0.2426, 0.1347, 0.6709], ["O", 0.7911, 0.9627, 0.8368], ["O", 0.3898, 0.0073, 0.8948], ["Sn", 0.0059, 0.3475, 0.9158], ["Sn", 0.6151, 0.2109, 0.3425], ["Al", 0.175, 0.5275, 0.7598], ["O", 0.8966, 0.6214, 0.7366], ["O", 0.6984, 0.2459, 0.6745], ["N", 0.6043, 0.6401, 0.5332], ["Sn", 0.001, 0.1494, 0.6978], ["N", 0.6454, 0.039, 0.2833], ["Al", 0.5797, 0.9163, 0.3634], ["N", 0.6024, 0.5315, 0.8267], ["O", 0.3482, 0.0489, 0.6025], ["Al", 0.7656, 0.2738, 0.5434], ["O", 0.9169, 0.3091, 0.5553], ["O", 0.8449, 0.5578, 0.5091], ["N", 0.389, 0.6605, 0.8308], ["Sn", 0.4737, 0.5555, 0.9457], ["Al", 0.3981, 0.0656, 0.4557], ["O", 0.766, 0.1411, 0.0092], ["Al", 0.5747, 0.4728, 0.4911], ["Al", 0.0998, 0.6164, 0.9911], ["N", 0.0004, 0.0154, 0.3696], ["O", 0.3379, 0.7124, 0.2631], ["O", 0.7303, 0.8207, 0.6871], ["O", 0.1241, 0.8568, 0.193], ["Sn", 0.4699, 0.6893, 0.3984], ["O", 0.5563, 0.0852, 0.0492], ["O", 0.212, 0.3128, 0.149], ["Al", 0.1386, 0.083, 0.9565], ["Sn", 0.169, 0.6725, 0.2265], ["O", 0.7162, 0.5534, 0.1548], ["O", 0.1036, 0.6461, 0.8441], ["N", 0.8325, 0.7235, 0.3165], ["O", 0.1143, 0.6263, 0.642], ["Al", 0.2184, 0.8693, 0.0727], ["Al", 0.0148, 0.7144, 0.7176], ["O", 0.7815, 0.7126, 0.953], ["N", 0.8915, 0.8294, 0.3176], ["O", 0.1518, 0.2416, 0.9357], ["O", 0.6003, 0.0577, 0.7577], ["O", 0.0104, 0.0679, 0.0506], ["Sn", 0.7141, 0.7358, 0.1736], ["O", 0.7719, 0.4466, 0.7152], ["O", 0.1616, 0.504, 0.2557], ["Al", 0.0575, 0.3036, 0.4747], ["O", 0.2519, 0.4593, 0.626], ["Sn", 0.2453, 0.1703, 0.2314], ["N", 0.9221, 0.7913, 0.5792], ["O", 0.4787, 0.1896, 0.4404], ["Sn", 0.4081, 0.8359, 0.8499], ["O", 0.8701, 0.4734, 0.9397], ["O", 0.2113, 0.7045, 0.0565], ["O", 0.0988, 0.2671, 0.3301], ["Sn", 0.8137, 0.0132, 0.3781], ["N", 0.9619, 0.3224, 0.0943], ["Sn", 0.759, 0.735, 0.5281], ["O", 0.4861, 0.8423, 0.6869], ["N", 0.4416, 0.4183, 0.0567], ["Al", 0.1399, 0.916, 0.7929], ["N", 0.7619, 0.8941, 0.096], ["Sn", 0.4945, 0.6233, 0.6803], ["O", 0.6719, 0.3613, 0.4571], ["O", 0.0618, 0.4596, 0.4884], ["N", 0.9112, 0.2217, 0.8293], ["O", 0.3917, 0.2103, 0.9753], ["N", 0.5048, 0.4357, 0.6381], ["O", 0.3062, 0.4401, 0.8312], ["O", 0.9339, 0.4421, 0.2777], ["O", 0.8837, 0.0417, 0.6356], ["Al", 0.3648, 0.385, 0.6929], ["Al", 0.4429, 0.7652, 0.1629], ["Sn", 0.3277, 0.8644, 0.5724], ["Al", 0.869, 0.9027, 0.6999], ["O", 0.8481, 0.0893, 0.2026], ["Al", 0.1288, 0.0595, 0.4598], ["O", 0.5951, 0.2726, 0.8598], ["N", 0.4394, 0.9114, 0.4351], ["Sn", 0.4709, 0.1508, 0.8268], ["O", 0.352, 0.2344, 0.7249], ["O", 0.1599, 0.9186, 0.9446], ["O", 0.516, 0.6581, 0.0816], ["Sn", 0.9475, 0.5816, 0.3738], ["Al", 0.5075, 0.2391, 0.0882], ["O", 0.0532, 0.4218, 0.7562], ["N", 0.6128, 0.3043, 0.192], ["Al", 0.7376, 0.858, 0.9415], ["N", 0.5656, 0.7844, 0.2675], ["O", 0.2588, 0.0878, 0.3784]]}, "structure_after_r2scan": {"lattice_angstrom": [[11.499, 0.095, -0.066], [0.095, 11.4, 0.192], [-0.066, 0.192, 11.736]], "sites_fractional": [["N", 0.1001, 0.6853, 0.3915], ["O", 0.4051, 0.1443, 0.1857], ["N", 0.3569, 0.6791, 0.5455], ["O", 0.2355, 0.0508, 0.0826], ["N", 0.1458, 0.0763, 0.7829], ["O", 0.5897, 0.8476, 0.8866], ["O", 0.7625, 0.1599, 0.4384], ["Sn", 0.9468, 0.917, 0.1429], ["Sn", 0.7712, 0.5802, 0.838], ["O", 0.0025, 0.8576, 0.772], ["O", 0.9875, 0.6238, 0.0938], ["N", 0.1287, 0.1911, 0.5704], ["O", 0.3782, 0.8796, 0.0844], ["N", 0.1668, 0.9162, 0.5354], ["Al", 0.9006, 0.1716, 0.0801], ["N", 0.4961, 0.5237, 0.3624], ["Sn", 0.2065, 0.5813, 0.5081], ["Al", 0.6159, 0.9056, 0.7441], ["Sn", 0.0299, 0.8492, 0.4505], ["Sn", 0.5404, 0.4747, 0.2057], ["O", 0.1307, 0.4671, 0.9821], ["Sn", 0.273, 0.3557, 0.9922], ["Sn", 0.872, 0.4874, 0.1109], ["Al", 0.3993, 0.0442, 0.0562], ["Sn", 0.7559, 0.1433, 0.8238], ["Sn", 0.9254, 0.4712, 0.6359], ["Al", 0.6944, 0.0467, 0.119], ["O", 0.2665, 0.8509, 0.7456], ["O", 0.7072, 0.893, 0.4505], ["Al", 0.0769, 0.374, 0.218], ["Al", 0.6343, 0.3776, 0.7394], ["Al", 0.2487, 0.1354, 0.6732], ["O", 0.7919, 0.9577, 0.8404], ["O", 0.3917, 0.0066, 0.898], ["Sn", 0.0024, 0.3488, 0.9179], ["Sn", 0.6177, 0.2103, 0.3426], ["Al", 0.1728, 0.5259, 0.7604], ["O", 0.8969, 0.6216, 0.7291], ["O", 0.7027, 0.2458, 0.6752], ["N", 0.6068, 0.6425, 0.537], ["Sn", 0.0046, 0.1584, 0.6984], ["N", 0.6509, 0.0417, 0.2759], ["Al", 0.5827, 0.9199, 0.3588], ["N", 0.604, 0.5295, 0.8286], ["O", 0.349, 0.0491, 0.5996], ["Al", 0.7659, 0.264, 0.5428], ["O", 0.916, 0.3063, 0.5564], ["O", 0.8475, 0.5635, 0.5045], ["N", 0.3915, 0.6587, 0.8328], ["Sn", 0.4774, 0.5516, 0.9478], ["Al", 0.3984, 0.0633, 0.4559], ["O", 0.7674, 0.1405, 0.0071], ["Al", 0.5763, 0.4736, 0.4946], ["Al", 0.1001, 0.6206, 0.989], ["N", 0.9949, 0.0248, 0.4007], ["O", 0.3373, 0.7135, 0.2665], ["O", 0.7296, 0.8293, 0.6826], ["O", 0.1221, 0.8566, 0.1881], ["Sn", 0.4699, 0.6989, 0.4053], ["O", 0.5545, 0.0876, 0.0485], ["O", 0.2088, 0.3088, 0.1514], ["Al", 0.1368, 0.0825, 0.9513], ["Sn", 0.17, 0.6758, 0.2278], ["O", 0.7136, 0.5549, 0.1567], ["O", 0.1032, 0.6466, 0.842], ["N", 0.8395, 0.7283, 0.3172], ["O", 0.117, 0.6302, 0.6424], ["Al", 0.2186, 0.8708, 0.0716], ["Al", 0.0152, 0.7161, 0.7151], ["O", 0.7915, 0.7098, 0.9398], ["N", 0.8999, 0.8361, 0.3079], ["O", 0.1504, 0.242, 0.937], ["O", 0.6008, 0.0586, 0.7621], ["O", 0.0068, 0.0661, 0.0367], ["Sn", 0.7132, 0.7347, 0.186], ["O", 0.7702, 0.45, 0.7113], ["O", 0.154, 0.5055, 0.2476], ["Al", 0.0564, 0.3044, 0.4745], ["O", 0.2503, 0.4572, 0.6294], ["Sn", 0.2371, 0.1564, 0.2274], ["N", 0.9224, 0.7988, 0.5801], ["O", 0.4834, 0.1833, 0.4375], ["Sn", 0.4078, 0.8342, 0.8526], ["O", 0.8629, 0.4687, 0.9392], ["O", 0.2115, 0.7037, 0.0579], ["O", 0.0931, 0.2694, 0.3344], ["Sn", 0.8221, 0.0129, 0.365], ["N", 0.9604, 0.3218, 0.0962], ["Sn", 0.7617, 0.7381, 0.5312], ["O", 0.4846, 0.8443, 0.691], ["N", 0.4362, 0.4157, 0.0607], ["Al", 0.1398, 0.9161, 0.7945], ["N", 0.7562, 0.8884, 0.0908], ["Sn", 0.4959, 0.6229, 0.6827], ["O", 0.6714, 0.3593, 0.4605], ["O", 0.0599, 0.4612, 0.491], ["N", 0.9142, 0.2251, 0.8288], ["O", 0.3904, 0.2115, 0.977], ["N", 0.5058, 0.4363, 0.6408], ["O", 0.3027, 0.4375, 0.8316], ["O", 0.9317, 0.4464, 0.2737], ["O", 0.8733, 0.0575, 0.6568], ["Al", 0.3661, 0.3848, 0.6979], ["Al", 0.4415, 0.7615, 0.1661], ["Sn", 0.3304, 0.863, 0.5785], ["Al", 0.8677, 0.9076, 0.7004], ["O", 0.8579, 0.075, 0.1946], ["Al", 0.1309, 0.0626, 0.469], ["O", 0.5997, 0.2733, 0.8579], ["N", 0.4452, 0.9067, 0.4378], ["Sn", 0.477, 0.1518, 0.8375], ["O", 0.3579, 0.2315, 0.728], ["O", 0.1564, 0.9157, 0.9432], ["O", 0.5073, 0.6473, 0.0899], ["Sn", 0.953, 0.5814, 0.3714], ["Al", 0.4995, 0.2419, 0.0947], ["O", 0.0504, 0.4224, 0.7567], ["N", 0.6051, 0.3067, 0.1957], ["Al", 0.7363, 0.8509, 0.94], ["N", 0.5636, 0.7873, 0.2675], ["O", 0.2585, 0.0892, 0.3823]]}, "run_times": ["r²SCAN and HSE06 on the channel's crystal in our DFT code (8 atoms): 26 s on 16 vCPUs (Intel Xeon).", "melt, quench and vibrations of the glass with PET-MAD, 6 runs (121 atoms): 2,800 to 3,407 s each on 4 vCPUs (AMD EPYC).", "r²SCAN relaxation of the glass in our DFT code, 6 runs (121 atoms): 227 to 427 s each on 16 vCPUs (AMD EPYC).", "levels of the glass in our DFT code, once with HSE06 and twice with dielectric-dependent PBE0, 6 runs (121 atoms): 263 to 874 s each on 16 vCPUs (AMD EPYC, Intel Xeon).", "melt and quench of the insulator on the channel with PET-MAD, 10 runs (238 atoms): 907 to 1,417 s each on 16 vCPUs (AMD EPYC).", "r²SCAN relaxation of the stack in our DFT code, 10 runs (238 atoms): 168 to 496 s each on 16 vCPUs (AMD EPYC, Intel Xeon)."]}